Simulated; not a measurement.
{"formula": "BaSr2Fe2O6", "space_group": "I4/mmm", "property": "Bader charges", "method": {"name": "r²SCAN+U (U = 2.5 eV on Fe), with Bader's analysis of the density", "program": "our DFT code", "known_error": "In our tests on over 100 crystals, our DFT code's and VASP's mean charges of an element differed by 0.01 e in the median, and by about 0.3 e at most, in perchlorates, where our DFT code's match a calculation with all the electrons."}, "notes": ["A Bader charge is not an oxidation state: in a salt it's usually smaller, and in an alloy it also counts how the atoms share the space.", "Our own script averages the atoms' charges, and gives any maximum of the density on a bond between two like atoms of a non-metal or metalloid to those atoms.", "The remaining notes are on the crystal's structure and ground state.", "In our tests on oxides, the gap in r²SCAN with a U missed measured ones by 0.5 eV on average, and was about as often too wide as too narrow.", "r²SCAN+U can choose the wrong magnetic order, or give one to a crystal that really has none."], "values": {"mean_charges_e": {"Ba": 1.54, "Sr": 1.6, "Fe": 1.75, "O": -1.37}, "mean_basin_volumes_Å3": {"Ba": 22.7, "Sr": 16.6, "Fe": 9.1, "O": 14.3}}, "structure": {"cell": {"a": 3.929, "c": 20.738}, "sites": [["Ba", "2a", 0, 0, 0], ["Sr", "4e", 0, 0, 0.1823], ["Fe", "4e", 0, 0, 0.3912], ["O", "4e", 0, 0, 0.3008], ["O", "8g", 0, 0.5, 0.0915]], "relaxed_in": "r²SCAN+U (U = 2.5 eV on Fe)", "starting_structure": "a calculated one from the Open Quantum Materials Database"}, "ground_state": {"method": "r²SCAN+U", "program": "our DFT code", "energy_above_hull_meV_per_atom": 29, "magnetic_order": "antiferromagnetic"}, "run_times": {"this_property": ["Our DFT code, r²SCAN+U single point with Bader charges (22 atoms, 128 k-points, spin-polarised): 51 s on 16 vCPUs (AMD EPYC)."]}}